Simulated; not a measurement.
{"formula": "Hf7B4C4", "space_group": "Immm", "property": "plasma frequency and Fermi velocity", "method": {"name": "r²SCAN", "program": "The DFT code and BoltzTraP2 26.3.1", "known_error": "In our tests on 28 metals, its plasma frequencies missed the measured ones by 13% in the median and were mostly too high, most of all in the magnets Fe and FeSn, at 1.7 and 2.6 times the measured."}, "notes": ["BoltzTraP2 interpolated the bands from 542 irreducible k-points. The sums over the Fermi surface are at 300 K, without spin–orbit coupling. The plasma frequency is Drude's, unscreened. All electrons are taken to have one mean free path λ, which isn't calculated. Correlations that make electrons heavier are left out."], "values": {"plasma_frequency_eV": 3.33, "rms_fermi_velocity_1e5_m_per_s": 5.93, "resistivity_times_mean_free_path_1e-16_ohm_m2": 27.6, "lowest_plasma_frequency_eV": 1.38, "highest_plasma_frequency_eV": 4.01, "resistivity_times_mean_free_path_along_best_axis_1e-16_ohm_m2": 19.6, "resistivity_times_mean_free_path_along_worst_axis_1e-16_ohm_m2": 117}, "structure": {"cell": {"a": 3.225, "b": 3.362, "c": 33.693}, "sites": [["Hf", "2a", 0, 0, 0], ["Hf", "4j", 0.5, 0, 0.0799], ["Hf", "4j", 0.5, 0, 0.2165], ["Hf", "4j", 0.5, 0, 0.3504], ["B", "4i", 0, 0, 0.4728], ["B", "4j", 0.5, 0, 0.4447], ["C", "4j", 0.5, 0, 0.146], ["C", "4j", 0.5, 0, 0.2849]], "relaxed_in": "r²SCAN", "starting_structure": "a calculated one, made by putting other elements into a structure from the Materials Project or the Crystallography Open Database and relaxing it with the learned potential PET-OMat"}, "ground_state": {"method": "r²SCAN", "program": "dft", "energy_above_hull_meV_per_atom": 45, "magnetic_order": "none"}, "notes_on_the_results": {"notes": ["The plasma frequency is 4.01 eV along a, 3.91 along b and 1.38 along c, with a root mean square of 3.33. On their own k-mesh, these sums have 0.15 states per eV and atom at the Fermi level.", "The resistivity times λ is 19.6 × 10⁻¹⁶ Ω m² along b, 20.3 along a and 117 along c, with a harmonic mean of 27.6."]}, "run_times": {"this_property": ["r²SCAN single point with band energies, 5 runs (15 atoms, 240 k-points): from 10 s (bands at 86 k-points) to 38 s (bands at 542 k-points) on 16 vCPUs (AMD EPYC), summing to 1.9 min.", "BoltzTraP2, band interpolation and Boltzmann transport, 3 runs (15 atoms, 5 bands): from 3 s (242 irreducible k-points) to 4 s (542 irreducible k-points) on 4 vCPUs, summing to 11 s.", "Together these used 30 vCPU-minutes."]}}